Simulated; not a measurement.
{"formula": "Na3PtH4", "space_group": "Cmcm", "property": "relaxed structure and formation energy", "method": {"name": "r²SCAN", "program": "dft", "known_error": "On compounds other than oxides and halides in our tests, it missed measured formation enthalpies by 0.06 eV per atom and volumes by 1.6% on average. Its competing phases and elements may have used any of our builds. Put on one zero, their energies agreed within 0.13 meV per atom in nine of ten, but about one magnetic run in fifty ended in another state."}, "notes": ["A learned potential took the relaxation's first steps, and DFT finished it. No distortion of lower symmetry was looked for, except any that an order of spins or orbitals brings, so the crystal may be unstable against one.", "The values with spin–orbit coupling rest on a further run, with no atom moved. All the others leave it out.", "The hull is built from a list of measured and predicted phases of these elements, in the same method. Most of those were relaxed by a learned potential and then loosely by DFT, which in a few left the potential's cell as it was.", "In our tests the cohesive energies of 22 transition metals missed by 0.4 eV per atom on average, and a compound carries its elements' errors in proportion.", "The states at the Fermi level are averaged over about 0.1 eV.", "The formation energy leaves out zero-point energy, which matters with so much hydrogen.", "A label such as Na1 counts that element's sites, in the structure's order.", "The formation energy is relative to bcc Na, fcc Pt and H₂ molecules.", "Our list of phases has no other structure of this formula, so none was compared."], "values": {"formation_energy_eV_per_atom": -0.388, "energy_above_hull_meV_per_atom": 5, "cohesive_energy_eV_per_atom": 2.67, "band_gap_eV": 0.0, "states_at_fermi_level_per_eV_per_atom": 0.1, "unenhanced_sommerfeld_coefficient_mJ_per_K2_per_mol_of_atoms": 0.24, "density_g_per_cm3": 3.93, "volume_Å3_per_atom": 14.15, "magnetic_order": "none", "formation_energy_with_spin_orbit_eV_per_atom": -0.383, "band_gap_with_spin_orbit_eV": 0.0, "states_at_fermi_level_with_spin_orbit_per_eV_per_atom": 0.1, "dimensions_of_bonding": 3, "is_polar": false, "nearest_neighbours_Å": {"Pt–H": 1.65, "Na–H": 2.28}, "neighbours": {"Na1": "6 H (2 at 2.33 and 4 at 2.72 Å)", "Na2": "5 H at 2.28 to 2.48 Å", "Pt": "4 H at 1.65 Å [PtH₄ square]", "H1": "1 Pt at 1.65 Å and 4 Na (1 at 2.33, 1 at 2.43 and 2 at 2.46 Å)", "H2": "1 Pt at 1.65 Å and 4 Na (1 at 2.28, 1 at 2.48 and 2 at 2.72 Å)"}, "shortest_distances_of_other_pairs_Å": {"Na–Pt": 2.96, "Na–Na": 3.23}, "lowest_mixture_of_other_formulas": [{"formula": "Na2PtH4", "space_group": "I4/mmm", "share_of_atoms": 0.875, "formation_energy_eV_per_atom": -0.448, "structure_is_from": "the Materials Project"}, {"formula": "Na", "share_of_atoms": 0.125}], "energy_above_that_mixture_meV_per_atom": 5}, "structure": {"cell": {"a": 4.85, "b": 9.711, "c": 9.616}, "sites": [["Na", "4c", 0, 0.0229, 0.25], ["Na", "8f", 0, 0.3247, 0.0813], ["Pt", "4c", 0, 0.6985, 0.25], ["H", "8f", 0, 0.183, 0.6264], ["H", "8f", 0, 0.4255, 0.6332]], "relaxed_in": "r²SCAN", "before_relaxation": {"source": "a guess, made by putting other elements into another crystal's structure, and relaxing or resizing it with learned potentials", "space_group": "Cmcm", "cell": {"a": 4.884, "b": 9.748, "c": 9.654}, "sites": [["Na", "4c", 0, 0.0234, 0.25], ["Na", "8f", 0, 0.33, 0.0786], ["Pt", "4c", 0, 0.7021, 0.25], ["H", "8f", 0, 0.1811, 0.6249], ["H", "8f", 0, 0.4234, 0.6353]]}}, "notes_on_the_results": {"notes": ["Through its 6 H, Na1 shares edges with 6 Na and 3 Pt, and corners with 6 Na (Na–H–Na 117 to 155°). Through its 5 H, Na2 shares edges with 5 Na and 1 Pt, and corners with 5 Na (Na–H–Na 117 to 159°) and 3 Pt. Through its 4 H, Pt shares edges with 5 Na, and corners with 6 Na.", "The relaxed crystal is itself among the listed phases, one built by analogy with a form of Li₃RhH₄.", "No moments survive from a start with parallel spins."]}, "run_times": {"relaxation_and_ground_state": ["The learned potential PET-MAD, first guess at the structure, which DFT may not use (16 atoms): 15 s on 4 vCPUs (AMD EPYC).", "r²SCAN single point, 2 runs (16 atoms): 18 s (144 k-points, light settings) and 24 s (48 k-points, spin-polarised) on 4 vCPUs (Intel Xeon).", "r²SCAN single point, 2 runs (16 atoms): 5 s (144 k-points, spin-polarised, light settings) and 8 s (384 k-points) on 16 vCPUs (AMD EPYC).", "r²SCAN relaxation (16 atoms, 180 k-points, 6 steps): 11 s on 16 vCPUs (AMD EPYC).", "r²SCAN single point with band energies (16 atoms, 192 k-points, bands at 208 k-points): 10 s on 16 vCPUs (AMD EPYC).", "r²SCAN single point with density of states (16 atoms, 108 k-points, 864-point k-mesh for the density of states): 7 s on 16 vCPUs (AMD EPYC).", "r²SCAN+SOC single point with density of states (16 atoms, 108 k-points, 864-point k-mesh for the density of states): 18 s on 16 vCPUs (Intel Xeon).", "Together these used 20 vCPU-minutes."]}}